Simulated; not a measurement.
{"material": "amorphous SiO₂/largely crystalline HfO₂ with an oxide layer of 75% Ce and 25% Eu", "family": "dipole layers between amorphous silica and largely crystalline hafnia", "design": {"dopant": "Eu", "codopant": "Ce", "share": 75}, "added_cations_1e14_per_cm2": {"Ce": 5.44, "Eu": 1.81}, "method": "Learned potentials made this structure. NEP89 quenched the two films, and PET-MAD relaxed them, and then, with every mass set to 25 u, melted the middle of the stack at 5000 K, held it at 3200 K for 4.5 ps, cooled it to 1400 K in 9 ps and then to 100 K, and relaxed it. r²SCAN in VASP at 420 eV (PAW, Γ point, dipole correction) then relaxed it for up to 12 steps, towards 0.12 eV/Å. Atoms tagged 0 stayed where the potentials put them, and those tagged 2 moved as one body. A threshold shift is the vacuum step of a blank, which is the same stack with a layer of HfO₂, less this stack's. The learned potential is poor for open 4f shells, so it melted Y in place of Eu, and only the DFT relaxation tells the two apart. There Eu is trivalent, with its 4f electrons held in the core, so their levels are left out of the gap. Our DFT code has no PAW file of Eu, Gd or Yb with 4f in the core, so VASP calculated these cells. The undoped ones are our DFT code's.", "check_against_measurements": "This method missed its check: for six elements, differences between mean shifts were 0.32 V off, where 0.25 was allowed and predicting no change gives 0.44. That supports a large change's direction, and not its size. The other quantities are unchecked. No measured shift was compared for Ce. No measured shift was compared for Eu.", "limits": "There is no silicon channel, gate metal or fixed charge, and the layer was put at the interface by hand. The potentials have no explicit long-range electrostatics. PET-MAD's energies favour large dipoles more than r²SCAN's do, so it probably exaggerates differences between layers. The slab's free faces can set its gap. The melt's height is fixed by an assumed volume for each oxide, which the added thickness mostly repeats.", "note": "This is one small glass. Its step scatters from glass to glass by 0.6 to 1.2 V, depending on the layer, so only the mean of many is a prediction. A state's shares are of its weight inside VASP's PAW spheres, and another division would give other shares.", "zero_of_the_shifts": "The blank only adds HfO₂ to HfO₂, which should shift nothing, yet its vacuum step lies 0.26 ± 0.05 V from that of the stack with no layer, for an unknown cause. So the zero of these shifts is unsure by about that much, and those from the blank were mostly more negative than the measured ones.", "threshold_shift_of_all_cells_V": {"mean": -0.483, "standard_error": 0.062, "cells": 123, "mean_from_the_stack_with_no_layer": -0.203}, "r2SCAN": {"vacuum_step_hafnia_less_silica_eV": -1.24, "slab_gap_eV": 1.586, "highest_filled_state_shares": {"O": 0.95, "Si": 0.0, "Hf": 0.05, "Ce": 0.0, "Eu": 0.0}, "lowest_empty_state_shares": {"O": 0.01, "Si": 0.0, "Hf": 0.0, "Ce": 0.99, "Eu": 0.0}, "threshold_shift_V": -0.45, "largest_force_left_eV_per_angstrom": 0.26, "dopants": {"Ce": {"effective_coordination_number": 5.64, "oxygen_bond_angstrom": 2.254, "share_of_its_oxygens_on_Si": 0.32, "share_of_its_oxygens_on_Hf": 0.64}, "Eu": {"effective_coordination_number": 4.94, "oxygen_bond_angstrom": 2.268, "share_of_its_oxygens_on_Si": 0.44, "share_of_its_oxygens_on_Hf": 0.56}}, "Si_O_Si_bridges": 43, "oxygens_on_one_Si": 10, "O_O_bonds": 0}, "structure_from_the_learned_potentials": {"cell_angstrom": [10.5, 10.5, 29.0], "elements": "O O O O O O O O O Si O O Si Si O Si Si Si O O O O O O O Si O O O O O Si O O O O O O O O O O Si Si Si O Si O O O Si O O O Si Si O O Si Si Si O Si O Si Si O O Si O Si Si O Hf O O O O O O O Hf Hf O O O Hf Hf O Hf O O O Hf Hf O Hf O O O Hf O O O O O O Hf O O O O Hf O O Hf O Hf Hf O O O O Hf O Hf O O O O O Hf O Hf Hf O Hf Hf O Hf O Hf O O O O Ce O Ce O O Ce O Ce O Eu O O O Ce O Ce O O O Eu O", "tags": "10010001001010111010110111011000110111100011001000000010111011111011000022212112122111212112221111111212121121222111112212211211122222122122212211111111111111111111111", "positions_angstrom": [[2.02, 2.175, 10.428], [7.977, 2.748, 6.807], [0.426, 9.484, 7.389], [0.882, 7.91, 10.965], [2.584, 2.646, 5.679], [4.185, 0.449, 6.14], [9.515, 9.741, 5.202], [1.696, 5.681, 9.878], [2.039, 4.202, 7.706], [7.746, 1.691, 8.002], [10.005, 9.588, 12.307], [6.371, 1.012, 7.546], [2.315, 0.899, 9.459], [0.568, 9.525, 5.763], [5.031, 3.874, 13.126], [5.313, 5.124, 9.591], [1.268, 6.378, 11.273], [9.56, 9.828, 8.177], [6.012, 9.182, 10.512], [1.297, 8.131, 5.265], [8.514, 6.062, 10.141], [3.828, 0.325, 9.666], [8.597, 4.931, 5.565], [10.433, 5.67, 11.93], [7.684, 2.264, 9.511], [2.328, 2.125, 12.068], [0.085, 3.268, 6.177], [8.197, 6.265, 12.947], [5.766, 6.364, 10.527], [8.351, 9.051, 7.421], [9.152, 0.88, 8.007], [5.559, 10.349, 6.798], [3.939, 1.823, 12.025], [6.086, 9.256, 16.164], [2.138, 6.81, 7.441], [1.267, 10.314, 10.077], [9.506, 9.32, 9.704], [6.458, 2.198, 11.777], [2.138, 3.561, 12.823], [9.245, 4.48, 8.149], [2.243, 1.184, 7.832], [7.773, 6.522, 7.516], [8.815, 5.483, 11.658], [5.283, 7.802, 11.108], [9.147, 3.828, 6.641], [1.614, 5.299, 5.383], [5.048, 2.934, 11.773], [8.038, 7.598, 5.18], [1.598, 0.23, 5.43], [6.657, 4.666, 8.776], [1.607, 3.85, 6.187], [4.051, 5.562, 8.699], [10.165, 6.702, 6.545], [6.602, 9.758, 5.659], [7.898, 2.424, 11.106], [1.216, 6.734, 6.106], [1.644, 0.96, 12.912], [4.191, 3.531, 15.442], [4.693, 9.474, 9.558], [2.69, 1.112, 6.262], [5.51, 3.112, 14.557], [2.35, 6.352, 12.473], [8.77, 0.073, 12.874], [3.892, 8.195, 10.254], [0.195, 9.337, 10.807], [8.066, 5.465, 8.697], [4.818, 3.873, 10.493], [8.775, 1.216, 11.713], [8.619, 6.443, 6.144], [5.19, 9.317, 8.03], [2.451, 5.576, 8.454], [8.099, 9.102, 5.81], [5.734, 3.949, 22.003], [4.265, 7.45, 23.39], [2.969, 2.203, 23.765], [4.442, 2.208, 19.995], [5.411, 9.199, 23.816], [7.296, 4.139, 18.325], [9.668, 5.609, 19.763], [8.264, 3.951, 21.813], [9.274, 0.72, 14.314], [6.851, 5.699, 22.294], [1.6, 2.203, 22.29], [7.217, 0.259, 18.176], [7.109, 5.765, 20.179], [9.743, 2.135, 19.859], [1.602, 9.201, 22.288], [8.685, 3.871, 19.763], [0.162, 2.199, 23.817], [3.338, 0.506, 19.736], [4.502, 7.499, 17.773], [2.97, 9.204, 23.763], [2.968, 5.706, 23.764], [4.264, 0.45, 23.393], [5.917, 5.757, 18.393], [1.889, 2.215, 20.095], [3.292, 3.975, 19.676], [4.416, 9.222, 19.718], [1.914, 5.725, 20.071], [4.307, 6.769, 14.957], [5.925, 9.176, 18.331], [3.014, 7.451, 21.806], [9.873, 0.507, 17.921], [5.409, 5.699, 23.816], [1.783, 6.227, 15.574], [8.219, 5.702, 23.769], [7.109, 9.218, 20.176], [7.944, 4.222, 16.319], [0.484, 3.952, 22.004], [7.075, 7.509, 18.308], [0.485, 7.452, 22.003], [0.163, 9.201, 23.816], [9.515, 7.451, 23.396], [9.584, 5.364, 15.827], [7.191, 2.179, 20.126], [5.991, 2.28, 18.5], [7.03, 3.649, 14.634], [3.109, 7.786, 16.166], [4.263, 3.949, 23.394], [8.265, 0.451, 21.811], [9.819, 7.396, 18.011], [8.221, 2.203, 23.771], [8.266, 7.45, 21.811], [0.716, 2.134, 18.239], [7.14, 2.278, 16.736], [6.852, 2.202, 22.296], [2.972, 9.714, 15.675], [1.898, 9.15, 20.13], [1.973, 3.847, 18.098], [3.014, 0.452, 21.807], [5.736, 0.452, 22.004], [9.517, 0.45, 23.394], [0.486, 0.451, 22.0], [1.6, 5.703, 22.29], [3.212, 7.461, 19.669], [5.411, 2.2, 23.82], [6.852, 9.201, 22.293], [8.56, 0.405, 19.685], [5.738, 7.45, 22.002], [9.514, 3.95, 23.397], [8.22, 9.204, 23.768], [8.516, 7.4, 19.708], [3.012, 3.952, 21.809], [0.162, 5.702, 23.818], [4.714, 0.713, 17.946], [5.373, 7.721, 12.692], [0.558, 5.573, 17.902], [2.019, 7.472, 17.965], [7.284, 0.38, 15.565], [9.63, 9.185, 19.858], [5.436, 1.482, 14.736], [3.022, 5.06, 14.064], [6.63, 5.693, 16.393], [6.512, 7.423, 14.458], [4.797, 3.921, 18.193], [0.872, 0.225, 14.731], [0.516, 8.67, 15.626], [1.352, 1.798, 16.168], [4.411, 5.806, 19.81], [0.549, 9.215, 18.15], [8.375, 7.963, 15.188], [10.11, 7.012, 14.588], [2.077, 0.495, 18.19], [9.779, 3.685, 17.837], [7.416, 9.873, 13.408], [3.516, 1.294, 16.185], [8.472, 3.882, 11.525]]}, "structure_after_r2SCAN": {"cell_angstrom": [10.5, 10.5, 29.0], "elements": "O O O O O O O O O Si O O Si Si O Si Si Si O O O O O O O Si O O O O O Si O O O O O O O O O O Si Si Si O Si O O O Si O O O Si Si O O Si Si Si O Si O Si Si O O Si O Si Si O Hf O O O O O O O Hf Hf O O O Hf Hf O Hf O O O Hf Hf O Hf O O O Hf O O O O O O Hf O O O O Hf O O Hf O Hf Hf O O O O Hf O Hf O O O O O Hf O Hf Hf O Hf Hf O Hf O Hf O O O O Ce O Ce O O Ce O Ce O Eu O O O Ce O Ce O O O Eu O", "tags": "10010001001010111010110111011000110111100011001000000010111011111011000022212112122111212112221111111212121121222111112212211211122222122122212211111111111111111111111", "positions_angstrom": [[2.101, 2.184, 10.34], [7.977, 2.748, 6.807], [0.426, 9.484, 7.389], [0.936, 7.866, 10.902], [2.584, 2.646, 5.679], [4.185, 0.449, 6.14], [9.515, 9.741, 5.202], [1.736, 5.624, 9.899], [2.039, 4.202, 7.706], [7.746, 1.691, 8.002], [10.169, 9.603, 12.24], [6.371, 1.012, 7.546], [2.395, 0.88, 9.42], [0.568, 9.525, 5.763], [5.204, 3.872, 12.947], [5.31, 5.101, 9.574], [1.316, 6.352, 11.268], [9.56, 9.828, 8.177], [6.114, 9.14, 10.456], [1.297, 8.131, 5.265], [8.524, 6.093, 10.121], [3.913, 0.334, 9.661], [8.597, 4.931, 5.565], [10.45, 5.68, 11.903], [7.704, 2.329, 9.466], [2.416, 2.115, 11.956], [0.085, 3.268, 6.177], [8.201, 6.24, 12.88], [5.739, 6.295, 10.582], [8.351, 9.051, 7.421], [9.152, 0.88, 8.007], [5.559, 10.349, 6.798], [4.022, 1.797, 11.986], [6.276, 9.099, 15.864], [2.138, 6.81, 7.441], [1.374, 10.27, 10.012], [9.559, 9.32, 9.702], [6.563, 2.12, 11.7], [2.198, 3.536, 12.709], [9.245, 4.48, 8.149], [2.243, 1.184, 7.832], [7.773, 6.522, 7.516], [8.842, 5.479, 11.604], [5.375, 7.793, 11.108], [9.147, 3.828, 6.641], [1.614, 5.299, 5.383], [5.152, 2.86, 11.649], [8.038, 7.598, 5.18], [1.598, 0.23, 5.43], [6.657, 4.666, 8.776], [1.607, 3.85, 6.187], [4.051, 5.562, 8.699], [10.165, 6.702, 6.545], [6.602, 9.758, 5.659], [7.994, 2.432, 11.036], [1.216, 6.734, 6.106], [1.735, 0.9, 12.715], [4.498, 3.499, 15.259], [4.755, 9.462, 9.568], [2.69, 1.112, 6.262], [5.784, 3.08, 14.327], [2.319, 6.376, 12.528], [8.958, 0.135, 12.712], [3.957, 8.208, 10.309], [0.305, 9.311, 10.732], [8.066, 5.465, 8.697], [4.847, 3.768, 10.372], [8.978, 1.267, 11.552], [8.619, 6.443, 6.144], [5.19, 9.317, 8.03], [2.451, 5.576, 8.454], [8.099, 9.102, 5.81], [6.077, 3.896, 21.623], [4.608, 7.397, 23.011], [3.312, 2.15, 23.386], [4.743, 2.176, 19.654], [5.754, 9.146, 23.436], [7.564, 4.106, 18.002], [9.956, 5.539, 19.398], [8.607, 3.898, 21.433], [9.442, 0.776, 14.157], [7.194, 5.646, 21.914], [1.943, 2.15, 21.911], [7.602, 0.073, 17.739], [7.419, 5.727, 19.82], [10.048, 2.069, 19.505], [1.944, 9.148, 21.908], [8.997, 3.795, 19.4], [0.505, 2.146, 23.437], [3.671, 0.458, 19.392], [4.765, 7.436, 17.47], [3.313, 9.151, 23.383], [3.311, 5.653, 23.384], [4.607, 0.396, 23.013], [6.192, 5.721, 18.096], [2.208, 2.16, 19.743], [3.57, 3.94, 19.333], [4.714, 9.165, 19.396], [2.226, 5.664, 19.714], [4.462, 6.627, 14.776], [6.207, 9.104, 18.016], [3.357, 7.398, 21.426], [10.217, 0.451, 17.572], [5.752, 5.646, 23.436], [1.96, 6.062, 15.437], [8.562, 5.649, 23.39], [7.414, 9.17, 19.805], [8.222, 4.123, 16.031], [0.827, 3.899, 21.624], [7.359, 7.439, 17.953], [0.828, 7.399, 21.623], [0.506, 9.148, 23.436], [9.858, 7.398, 23.016], [9.784, 5.306, 15.499], [7.511, 2.105, 19.738], [6.247, 2.29, 18.195], [7.31, 3.601, 14.343], [3.251, 7.741, 15.871], [4.606, 3.896, 23.014], [8.608, 0.398, 21.432], [10.107, 7.351, 17.681], [8.564, 2.15, 23.391], [8.609, 7.397, 21.432], [1.019, 2.09, 17.914], [7.365, 2.226, 16.454], [7.195, 2.148, 21.916], [3.296, 9.656, 15.369], [2.218, 9.112, 19.776], [2.254, 3.796, 17.772], [3.357, 0.399, 21.427], [6.079, 0.398, 21.624], [9.86, 0.397, 23.015], [0.829, 0.398, 21.62], [1.942, 5.65, 21.91], [3.539, 7.404, 19.33], [5.754, 2.147, 23.441], [7.195, 9.148, 21.913], [8.862, 0.344, 19.299], [6.081, 7.397, 21.623], [9.857, 3.898, 23.018], [8.563, 9.151, 23.389], [8.812, 7.342, 19.34], [3.355, 3.898, 21.429], [0.504, 5.648, 23.438], [5.091, 0.63, 17.671], [5.522, 7.764, 12.687], [0.85, 5.522, 17.579], [2.298, 7.415, 17.688], [7.483, 0.288, 15.31], [9.92, 9.138, 19.528], [5.696, 1.453, 14.464], [3.212, 4.941, 13.97], [6.89, 5.615, 16.07], [6.721, 7.314, 14.389], [5.071, 3.902, 17.879], [1.043, 0.162, 14.568], [1.029, 8.496, 15.404], [1.612, 1.828, 15.88], [4.719, 5.756, 19.502], [0.872, 9.155, 17.901], [8.721, 8.084, 14.885], [10.353, 6.976, 14.343], [2.415, 0.464, 17.844], [10.047, 3.604, 17.481], [7.576, 9.971, 13.181], [3.801, 1.227, 15.915], [8.526, 3.889, 11.475]]}, "run_times": ["melt and quench of 2 cells with the learned potential PET-MAD, 64 runs (167 atoms): 2,068 to 5,262 s each on 4 vCPUs (AMD EPYC, Intel Xeon).", "r²SCAN relaxation in VASP, 128 runs (167 atoms): 1,281 to 13,931 s each on 16 vCPUs (AMD EPYC, Intel Xeon).", "HSE06 single point in VASP, 4 runs (167 atoms): 1,666 to 3,541 s each on 16 vCPUs (AMD EPYC, Intel Xeon)."]}